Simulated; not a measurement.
{"formula": "Cs2HgPuBr6", "space_group": "Pmmn", "property": "relaxed structure and formation energy", "method": {"name": "r²SCAN+U (U = 1 eV on Pu)", "program": "dft", "known_error": "On 18 oxides and halides of Np and Pu in our tests, each left out of the fit of its elements' energies, it missed measured formation enthalpies by 0.04 eV per atom on average, but, partly against estimated enthalpies, it put some halides 0.05 to 0.27 too low."}, "notes": ["The values with spin–orbit coupling rest on a further run, with no atom moved and the spins started along c. All the others leave it out.", "The hull is built from a list of measured and predicted phases of these elements, in the same method. Most of those were relaxed by a learned potential and then loosely by DFT, which in a few left the potential's cell as it was.", "The energies of the metals with a U, and of O₂, F₂ and Cl₂, each have a shift that is fitted to measured formation enthalpies.", "The density takes Pu's mass number as 244.", "A label such as Br1 counts that element's sites, in the structure's order.", "The formation energy is relative to bcc Cs, solid Hg, Pu's fitted energy and solid Br₂.", "Our list of phases has no other structure of this formula, so none was compared.", "The moments on plutonium are the spins alone, without the orbital moment, which opposes the spin and is usually as large or larger. The real moments on plutonium, and their order, may be quite different, or they may vanish. With five 5f electrons plutonium's real moment is about 1 μB at most, and with six it is zero, so a larger spin here doesn't mean a larger real moment.", "Plutonium has no stable isotope, so this crystal is radioactive.", "Its gap is called direct or indirect in the zone of the magnetic cell, which is twice as large as the crystal's primitive cell and folds its bands.", "The formation energy isn't corrected for spin–orbit coupling.", "In our tests on NpO₂ and PuO₂, the gap in r²SCAN+U was 0.9 to 1.4 eV too narrow (against the measured gaps in McCleskey et al., J. Appl. Phys. 113, 013515, 2013).", "r²SCAN+U can choose the wrong magnetic order, or give one to a crystal that really has none."], "caution": "Some of these results are doubtful; see the notes after them.", "structure": {"origin_choice": 2, "cell": {"a": 7.917, "b": 11.912, "c": 9.968}, "sites": [["Cs", "4e", 0.25, 0.0231, 0.1853], ["Hg", "2a", 0.25, 0.25, 0.6679], ["Pu", "2b", 0.25, 0.75, 0.8196], ["Br", "4e", 0.25, 0.5166, 0.821], ["Br", "4f", 0.0065, 0.25, 0.3675], ["Br", "4f", 0.5026, 0.25, 0.9824]], "relaxed_in": "r²SCAN+U (U = 1 eV on Pu)", "before_relaxation": {"source": "a calculated one from the Alexandria database", "space_group": "Pmmn", "origin_choice": 2, "cell": {"a": 7.97, "b": 11.996, "c": 10.204}, "sites": [["Cs", "4e", 0.25, 0.024, 0.1817], ["Hg", "2a", 0.25, 0.25, 0.6612], ["Pu", "2b", 0.25, 0.75, 0.8225], ["Br", "4e", 0.25, 0.5184, 0.8224], ["Br", "4f", 0.001, 0.25, 0.3642], ["Br", "4f", 0.5084, 0.25, 0.9808]]}}, "values": {"formation_energy_eV_per_atom": -1.633, "energy_above_hull_meV_per_atom": 129, "band_gap_eV": 0.63, "gap_is_direct": false, "least_direct_gap_eV": 0.71, "density_g_per_cm3": 4.2, "volume_Å3_per_atom": 47.0, "magnetic_order": "antiferromagnetic", "kind_of_order_is_decided_in_this_method": true, "net_moment_μB_per_formula_unit": 0.0, "band_gap_with_spin_orbit_eV": 0.65, "dimensions_of_bonding": 3, "is_polar": false, "nearest_neighbours_Å": {"Pu–Br": 2.76, "Hg–Br": 3.52, "Cs–Br": 3.66}, "neighbours": {"Cs": "9 Br at 3.66 to 4.15 Å", "Hg": "6 Br (2 at 3.52, 2 at 3.56 and 2 at 3.72 Å)", "Pu": "6 Br (2 at 2.76 and 4 at 2.78 Å) [PuBr₆ octahedron, angles 88 to 95°]", "Br1": "1 Pu at 2.78 Å, 1 Hg at 3.52 Å and 3 Cs (1 at 3.66 and 2 at 3.96 Å)", "Br2": "1 Pu at 2.76 Å, 1 Hg at 3.56 Å and 2 Cs at 3.78 Å", "Br3": "1 Pu at 2.78 Å, 1 Hg at 3.72 Å and 4 Cs (2 at 3.92 and 2 at 4.15 Å)"}, "lowest_mixture_of_other_formulas": [{"formula": "Cs3PuBr6", "space_group": "P2_1/c", "share_of_atoms": 0.6, "formation_energy_eV_per_atom": -2.081, "structure_is_by_analogy": true}, {"formula": "HgBr", "space_group": "I4/mmm", "share_of_atoms": 0.2, "formation_energy_eV_per_atom": -0.517, "structure_is_from": "the Materials Project"}, {"formula": "CsPu2Br7", "space_group": "Pnma", "share_of_atoms": 0.2, "formation_energy_eV_per_atom": -2.049, "structure_is_by_analogy": true}], "energy_above_that_mixture_meV_per_atom": 129}, "notes_on_the_results": {"notes": ["DFT reaches this structure both by itself and after a learned potential has taken the relaxation's first steps. No distortion of lower symmetry was looked for, except any that an order of spins or orbitals brings, so the crystal may be unstable against one.", "Through its 6 Br, Hg shares corners with 6 Pu. Through its 6 Br, Pu shares corners with 6 Hg. That count leaves out Cs.", "Occupations of the f shells' natural orbitals, out of 1 for each spin, with U = 1 eV on Pu: Pu, majority 0.99 × 4, 0.27, 0.20, 0.14 and minority 0.11, 0.09 × 2, 0.03 × 3, 0.00. These 5f orbitals are found without spin–orbit coupling, which would mix them, so the real states are combinations of them.", "The electrons with a U may settle in several states, and this is the lowest that a search found in this cell.", "Spin–orbit coupling changes the gap by at most a third, and on average narrows the direct gaps by under a third of the least one, so the bands are taken not to be inverted by it. Its band edges weren't searched for again with spin–orbit coupling, so its gap with that may be too wide."]}, "run_times": {"relaxation_and_ground_state": ["The learned potential PET-OMat, first guess at the structure, which DFT may not use (20 atoms): 12 s on 4 vCPUs (AMD EPYC).", "r²SCAN+U single point, 4 runs (20 atoms, 12 k-points, spin-polarised): 1.9 to 4.2 min each on 4 vCPUs (Intel Xeon), summing to 12 min.", "r²SCAN+U single point, 13 runs (spin-polarised): from 37 s (20 atoms, 24 k-points, light settings) to 2.2 min (20 atoms, 64 k-points) on 16 vCPUs (Intel Xeon), summing to 18 min.", "r²SCAN+U search for the lowest filling of the orbitals, 3 runs (spin-polarised, light settings): from 63 s (20 atoms, 4 k-points) to 2.9 min (40 atoms, 2 k-points) on 4 vCPUs (Intel Xeon), summing to 5.2 min.", "r²SCAN+U relaxation, 7 runs (spin-polarised): from 42 s (20 atoms, 24 k-points, 2 steps) to 16 min (20 atoms, 12 k-points, 15 steps) on 16 vCPUs, summing to 41 min.", "r²SCAN+U single point with band energies, 3 runs (40 atoms, spin-polarised): from 2.7 min (8 k-points, bands at 14 k-points) to 7.3 min (24 k-points, bands at 40 k-points) on 16 vCPUs (Intel Xeon), summing to 15 min.", "r²SCAN+U+SOC single point with band energies (40 atoms, 8 k-points, bands at 14 k-points): 36 min on 32 vCPUs (Intel Xeon).", "Together these used 40 vCPU-hours."]}}